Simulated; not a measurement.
{"formula": "Ra4CoRe2O12", "space_group": "R-3m", "property": "effective masses", "method": {"name": "r²SCAN+U without spin–orbit coupling or phonons, as the bare bands' conductivity masses, averaged over each edge's carriers at 300 K", "program": "The DFT code and BoltzTraP2 26.3.1"}, "notes": ["A carrier's mass is the harmonic mean over directions.", "The distance to the next band is the least at one k-point, among the states within 0.1 eV of the edge.", "A density-of-states mass is that of one band with both spins which would hold as many carriers.", "Spin–orbit coupling on its heavy atoms can change the masses markedly.", "The moments are held in their order, which a real crystal may have lost at 300 K. Another order, even of nearly the same energy, can halve or double a heavy mass.", "Values are capped at 50 mₑ. A heavier mass is only rough, and the interpolation's noise can make it far too light.", "These masses can depend strongly on the U, and with the same U two codes differed by a quarter in one of our tests. Real carriers in such a crystal may hop as small polarons, which are left out.", "Coordinates of k are in the reciprocal axes of the conventional cell.", "The remaining notes are on the crystal's structure and ground state.", "Nearly all the compounds of Ra from which the hull is built are copies of like elements' compounds, so a missing competing phase is likelier than usual.", "In our tests on oxides, the gap in r²SCAN with a U missed measured ones by 0.5 eV on average, and was about as often too wide as too narrow.", "r²SCAN+U can choose the wrong magnetic order, or give one to a crystal that really has none."], "caution": "Some of these results are doubtful; see the notes after them.", "values": {"electron_mass_mₑ": 2.4, "electron_masses_by_direction_mₑ": {"in the ab plane": 1.8, "along c": 8.2}, "electron_density_of_states_mass_mₑ": 5.4, "effective_density_of_conduction_states_at_300_K_per_cm3": 3.1e+20, "conduction_bottom_at": "near k = (0, 0.5, 0.06)", "distance_to_the_next_conduction_band_of_its_spin_eV": 0.05, "distance_to_the_conduction_bottom_of_the_other_spin_eV": 0.02, "hole_mass_mₑ": 3.2, "hole_masses_by_direction_mₑ": {"in the ab plane": 2.2, "along c": "over 50"}, "hole_density_of_states_mass_mₑ": 5.6, "effective_density_of_valence_states_at_300_K_per_cm3": 3.3e+20, "valence_top_at": "near k = (0, 0.5, 0.06)", "distance_to_the_next_valence_band_of_its_spin_eV": 0.13, "distance_to_the_valence_top_of_the_other_spin_eV": 0.34}, "structure": {"cell": {"a": 5.818, "c": 28.392}, "sites": [["Ra", "6c", 0, 0, 0.1308], ["Ra", "6c", 0, 0, 0.2919], ["Co", "3a", 0, 0, 0], ["Re", "6c", 0, 0, 0.4182], ["O", "18h", 0.1529, 0.8471, 0.4528], ["O", "18h", 0.1556, 0.8444, 0.6229]], "relaxed_in": "r²SCAN+U (U = 2.3 eV on Co)", "starting_structure": "a guess, made by putting other elements into another crystal's structure, with its cell estimated from like compounds, by learned potentials and a fit to DFT's volumes"}, "ground_state": {"method": "r²SCAN+U", "program": "dft", "energy_above_hull_meV_per_atom": 0, "magnetic_order": "ferromagnetic", "kind_of_order_is_decided_in_this_method": false}, "notes_on_the_results": {"notes": ["Holes, whose edge lies at a point near k = (0, 0.5, 0.06): 2.17 mₑ in the ab plane and 150 along c, with a harmonic mean of 3.22. Their density-of-states mass, that of one band with both spins which would hold as many carriers as all their valleys do, is 5.63 mₑ. At the edge's own wavevector, the next band of its spin lies 0.48 eV lower. Among the states within 0.1 eV of the edge, that vertical distance falls to about 0.13 eV. The other spin's edge lies about 0.34 eV lower.", "HSE06 puts the conduction bottom at zone-boundary point k = (0.5, 0, 0.5), so the electrons' masses may differ from these.", "HSE06 puts the valence top at zone-boundary point k = (0.5, 0, 0.5), so the holes' masses may differ from these.", "The remaining notes are on the crystal's structure and ground state.", "The magnetic order is undecided, since the lowest states are too close to rank with confidence."], "on_the_method": {"known_error": "We have no test on magnets or on bands as narrow as its holes', whose masses depend strongly on the functional and the U, and whose real carriers often hop as small polarons."}}, "run_times": {"this_property": ["r²SCAN+U single point with band energies, 6 runs (19 atoms, 196 k-points, spin-polarised): from 37 s (bands at 1 k-point) to 3.0 min (bands at 320 k-points) on 16 vCPUs (Intel Xeon), summing to 11 min.", "BoltzTraP2, band interpolation and Boltzmann transport (19 atoms, 13 bands, 428 irreducible k-points): 8 s on 4 vCPUs (AMD EPYC).", "Together these used 2.9 vCPU-hours."]}}